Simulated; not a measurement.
{"formula": "Sr3Mn2O6", "space_group": "I4/mmm", "property": "electric field gradients and quadrupole couplings", "method": {"name": "r²SCAN+U (U = 1.7 eV on Mn)", "program": "dft", "known_error": "In our tests on 74 crystals, none a known magnet or with a U, 83 quadrupole couplings lay typically 10% from the measured ones, but small ones can be far off, and in four salts with nearly degenerate d orbitals Fe's Mössbauer splittings were mostly 1.6 to 3 times too large."}, "notes": ["The gradients are for atoms at rest. Vzz is the tensor's principal value of largest size. A coupling is the size of eQVzz/h, for the isotope's tabulated quadrupole moment Q (Stone, IAEA, INDC(NDS)-0833, 2021). A site's number counts its element's sites in the structure's order.", "The gradients are those of the magnetic state, whose order, uneven filling of the orbitals or slight distortion can give a site a gradient or an asymmetry that the structure's symmetry forbids. Where it makes a site's atoms differ, the largest is given. An NQR line leaves out the hyperfine field of that order, which would split it.", "The remaining notes are on the crystal's structure and ground state.", "In our tests on oxides, the gap in r²SCAN with a U missed measured ones by 0.5 eV on average, and was about as often too wide as too narrow.", "r²SCAN+U can choose the wrong magnetic order, or give one to a crystal that really has none."], "caution": "The crystal's structure or ground state is in some doubt; see the notes after the results.", "structure": {"cell": {"a": 3.807, "c": 20.427}, "sites": [["Sr", "2a", 0, 0, 0], ["Sr", "4e", 0, 0, 0.1843], ["Mn", "4e", 0, 0, 0.4029], ["O", "4e", 0, 0, 0.3045], ["O", "8g", 0, 0.5, 0.0839]], "relaxed_in": "r²SCAN+U (U = 1.7 eV on Mn)", "starting_structure": "a calculated one from the Alexandria database"}, "values": {"sites": {"Sr1": {"Vzz_1e21_V_per_m2": -8.83, "asymmetry": 0.0, "isotope": "87Sr", "quadrupole_coupling_size_MHz": 65.1, "highest_NQR_line_MHz": 10.8}, "Sr2": {"Vzz_1e21_V_per_m2": -2.59, "asymmetry": 0.0, "isotope": "87Sr", "quadrupole_coupling_size_MHz": 19.1, "highest_NQR_line_MHz": 3.19}, "Mn": {"Vzz_1e21_V_per_m2": -5.68, "asymmetry": 0.0, "Vzz_axis": "along c (towards a neighbouring O)", "isotope": "55Mn", "quadrupole_coupling_size_MHz": 45.3, "highest_NQR_line_MHz": 13.6}, "O1": {"Vzz_1e21_V_per_m2": 1.76, "asymmetry": 0.0, "isotope": "17O", "quadrupole_coupling_size_MHz": 1.09, "highest_NQR_line_MHz": 0.326}, "O2": {"Vzz_1e21_V_per_m2": 8.85, "asymmetry": 0.67, "isotope": "17O", "quadrupole_coupling_size_MHz": 5.48, "highest_NQR_line_MHz": 1.53}}}, "ground_state": {"method": "r²SCAN+U", "program": "dft", "energy_above_hull_meV_per_atom": 27, "magnetic_order": "antiferromagnetic"}, "notes_on_the_results": {"notes": ["By Löwdin's projections, Mn's d orbitals hold 5.10 electrons, and dxy + dx²−y² − (dxz + dyz)/2 − dz² is −0.47, with z along the axis of Vzz. These counts move charge from anions to cations, so they compare only between sites with like neighbours, and to about 0.03 electron. A positive imbalance makes Vzz more positive, but uneven p orbitals, which aren't counted, often outweigh it.", "The remaining notes are on the crystal's structure and ground state.", "Another structure of this formula, one built by analogy with a form of Sr₃Co₂O₆, in space group R-3c, lies 23 meV per atom below the crystal.", "In rougher runs, whose k-points may differ, another magnetic order lies only 1.7 meV per Mn above the one that is given, and has a gap in r²SCAN+U that is about 0.8 eV narrower.", "The electrons with a U may settle in several states, and this is the lowest that a search found in this cell."]}, "run_times": {"this_property": ["r²SCAN+U single point with electric field gradients (22 atoms, 128 k-points, spin-polarised): 18 s on 16 vCPUs (AMD EPYC).", "r²SCAN+U single point (22 atoms, 128 k-points, spin-polarised): 26 s on 16 vCPUs (AMD EPYC).", "Together these used 12 vCPU-minutes."]}}